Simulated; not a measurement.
{"formula": "Na3Pu3SnS8", "space_group": "R-3m", "property": "plasma frequency and Fermi velocity", "method": {"name": "r²SCAN", "program": "The DFT code and BoltzTraP2 26.3.1", "known_error": "In our tests on 28 metals, its plasma frequencies missed the measured ones by 13% in the median and were mostly too high, most of all in the magnets Fe and FeSn, at 1.7 and 2.6 times the measured."}, "notes": ["BoltzTraP2 interpolated the bands from 189 irreducible k-points. The sums over the Fermi surface are at 300 K, without spin–orbit coupling. The plasma frequency is Drude's, unscreened. All electrons are taken to have one mean free path λ, which isn't calculated. Correlations that make electrons heavier are left out.", "In reality an actinide's 5f bands are much changed by spin–orbit coupling and by correlation, which are left out, so these figures are only a rough guide wherever those bands reach the Fermi level.", "These are the figures of the magnetic order that is given, and can change much with that order.", "The remaining notes are on the crystal's structure and ground state.", "A partly filled 5f shell has several states in r²SCAN, and a calculation can end in one that is up to 0.1 eV per atom above the lowest, with another gap and another ranking of the magnetic orders.", "r²SCAN puts the filled 5f levels of plutonium too high and the empty ones too low, which can close a gap, and then makes its magnetic order unreliable.", "r²SCAN can give a metal moments that are too large, or that the real one lacks, and can choose the wrong order."], "caution": "The crystal's structure or ground state is in some doubt; see the notes after the results.", "values": {"plasma_frequency_eV": 0.79, "rms_fermi_velocity_1e5_m_per_s": 1.3, "resistivity_times_mean_free_path_1e-16_ohm_m2": 228, "lowest_plasma_frequency_eV": 0.3, "highest_plasma_frequency_eV": 0.94, "resistivity_times_mean_free_path_along_best_axis_1e-16_ohm_m2": 165, "resistivity_times_mean_free_path_along_worst_axis_1e-16_ohm_m2": 980, "spin_polarisation_of_current_percent": 7}, "structure": {"cell": {"a": 8.056, "c": 19.872}, "sites": [["Na", "9d", 0.5, 0, 0.5], ["Pu", "9e", 0.5, 0, 0], ["Sn", "3a", 0, 0, 0], ["S", "6c", 0, 0, 0.2562], ["S", "18h", 0.1558, 0.8442, 0.0731]], "relaxed_in": "r²SCAN", "starting_structure": "a calculated one from the Alexandria database"}, "ground_state": {"method": "r²SCAN", "program": "dft", "energy_above_hull_meV_per_atom": 21, "magnetic_order": "ferromagnetic", "kind_of_order_is_decided_in_this_method": false}, "notes_on_the_results": {"notes": ["The plasma frequency is 0.94 eV in the ab plane and 0.30 along c, with a root mean square of 0.79.", "The resistivity times λ is 165 × 10⁻¹⁶ Ω m² in the ab plane and 980 along c, with a harmonic mean of 228.", "The mean plasma frequency is 0.58 eV for the majority spin and 0.54 eV for the minority spin, which add in squares. In these sums the two spins have 0.33 and 0.02 states per eV and atom, with root-mean-square velocities of 0.98 and 3.61 × 10⁵ m/s. With one relaxation time, the current's spin polarisation is 7%, in favour of the majority spin.", "The remaining notes are on the crystal's structure and ground state.", "The ground state's moments on plutonium are the spins alone, without the orbital moments that spin–orbit coupling brings. The real moments on plutonium, and their order, may be quite different, or they may vanish.", "The magnetic order is undecided, since the lowest states are too close to rank with confidence.", "Spin–orbit coupling takes the ground state's density of states at the Fermi level from 0.28 to 0.36 per eV per atom."]}, "run_times": {"this_property": ["r²SCAN single point with band energies, 5 runs (15 atoms, 6×6×6 k-mesh, spin-polarised): from 65 s to 2.8 min (both of those: bands at 320 k-points) on 16 vCPUs, summing to 9.0 min.", "BoltzTraP2, band interpolation and Boltzmann transport, 3 runs (15 atoms, 7 bands): from 2 s (32 irreducible k-points) to 3 s (189 irreducible k-points) on 4 vCPUs (AMD EPYC), summing to 8 s.", "Together these used 2.4 vCPU-hours."]}}